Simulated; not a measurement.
{"formula": "Mo2Pd3Pt", "space_group": "Pmm2", "property": "optical response and colour of a metal", "method": {"name": "r²SCAN", "program": "dft", "known_error": "In our tests on 21 metals, its reflectance near 633 nm missed the measured one by 4 percentage points in the median, but by 19 to 28 in copper, TiN and AuAl₂, and in an earlier test by 38 in VN."}, "notes": ["The spectrum is that of independent particles, without local fields or spin–orbit coupling. The free electrons' damping isn't calculated, but taken as 0.1 eV. The transitions between bands are smeared by 0.1 eV, and their lifetimes, which would smooth peaks and dips, are left out.", "A reflectance is a flat surface's at normal incidence, and the colour is that of its mirror reflection in daylight. They and ε are means over polarisations. The film is free-standing and has that mean ε, and the sunlight is AM1.5G. The sphere is far smaller than the wavelength, and a value for a range is a mean over photon energy. The dip is the lowest clear local minimum from 390 to 750 nm, and its place is only rough.", "The lowest plasmon is taken as the first energy at which ε₁ rises through zero with an ε₂ under 2, or under 5 if that zero is sharp. The strongest peak of energy loss can lie far higher. Over 8 eV ε₁ often grazes zero, so the plasmon can be many eV wide, and another zero could have counted. Its energy hasn't been tested against measurement."], "values": {"unscreened_plasma_energy_of_free_electrons_eV": 5.49, "least_unscreened_plasma_energy_over_polarisations_eV": 4.09, "polarisation_of_plasmon_and_onset": "along a", "lowest_plasmon_eV": 22.87, "interband_onset_eV": null, "reflectance_percent": {"450 nm": 64, "550 nm": 60, "633 nm": 60, "650 nm": 60}, "permittivity_at_633_nm": {"ε1": 4.7, "ε2": 32}, "dip_in_reflectance": {"wavelength_nm": 580, "reflectance_percent": 59}, "interband_ε2": {"0.5 eV": 48, "0.75 eV": 47, "1 eV": 56, "1.25 eV": 44, "1.5 eV": 35, "2 eV": 32, "3 eV": 32, "5 eV": 6.8}, "colour_CIELAB": {"L*": 82, "a*": 1, "b*": -4, "C*": 4}, "sunlight_absorbed_by_an_opaque_piece_percent": 35, "daylight_through_a_10_nm_film_percent": 12, "width_of_hyperbolic_range_eV": 0.0, "absorption_of_a_small_sphere_in_water_um2_per_um3": {"400 to 700 nm": 7.6, "700 to 1350 nm": 3.4}, "mean_interband_ε2_from_800_to_2500_nm": 46}, "structure": {"cell": {"a": 2.749, "b": 3.945, "c": 8.233}, "sites": [["Mo", "1a", 0, 0, 0], ["Mo", "1d", 0.5, 0.5, 0.4984], ["Pd", "1a", 0, 0, 0.3358], ["Pd", "1a", 0, 0, 0.6642], ["Pd", "1d", 0.5, 0.5, 0.8305], ["Pt", "1d", 0.5, 0.5, 0.1616]], "relaxed_in": "r²SCAN", "starting_structure": "a calculated one from the Open Quantum Materials Database"}, "ground_state": {"method": "r²SCAN", "program": "dft", "energy_above_hull_meV_per_atom": 3, "magnetic_order": "none"}, "notes_on_the_results": {"notes": ["The free electrons' plasma energy is 5.49 eV (6.9 along a, 5.0 along b and 4.1 along c). The plasmon is given for light polarised along a, where the crystal conducts best. That polarisation's ε₁ first rises through zero at 9.90 eV, but with an ε₂ of 2.4 that is too damped to count as a plasmon. With such a loss a zero counts only if its width is under a fifth of its energy, and this one's width is more than that energy. The lowest zero that is sharp, or has little loss, is the plasmon at 22.87 eV.", "Up to 8 eV, the mean ε₂ of the transitions between bands has a local peak of 56 at 1.0 eV. For light polarised along a, the ε₂ of the transitions between bands is already over 1 at 0.3 eV, the lowest energy that is looked at, so no onset is given. A clear window, in which it stays under 1 just above the plasmon, is looked for only where the plasmon lies under 5 eV.", "At 633 nm, by axis, ε is −1.5 + 28i along a, 3.5 + 30i along b and 12 + 39i along c. Depending on the polarisation, it reflects 60% along a, 58% along b and 61% along c, a contrast of 2 points by the unrounded values.", "The absorption of a small sphere of it in water has no strong, clear peak between 0.5 and 5 eV, but rises to 63 μm² per μm³ by 5 eV. The sphere's plasmon needs ε₁ near −3.5 and a small ε₂.", "From 0.55 eV to 2.78 eV, ε₁ is negative for one polarisation and positive for another. But to count as hyperbolic it has to be larger in size than ε₂ in both, and no such range is 0.05 eV wide. Within that stretch it comes nearest at 0.69 eV, where ε is −56 + 69i along a, −24 + 56i along b and 26 + 34i along c."]}, "run_times": {"this_property": ["r²SCAN single point with independent-particle optics (6 atoms, 672 k-points, 336-point k-mesh for the optics, 110 bands, k·p interpolation between the k-points): 1.8 min on 4 vCPUs (AMD EPYC)."]}}